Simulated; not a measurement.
{"formula": "Pd6Pt3Cu", "space_group": "P2_1/m", "property": "magnetic ground state among collinear orders", "method": {"name": "r²SCAN", "program": "dft", "known_error": "On metals with no moment on V to Ni or in an f shell in our tests, it told rightly whether a magnet has a net moment or is an antiferromagnet in 4 of 7, gave moments to 7 of 18 that have no magnetic order, and made weak magnets' moments several times too large. Its competing phases and elements may have used any of our builds. Put on one zero, their energies agreed within 0.13 meV per atom in nine of ten, but about one magnetic run in fifty ended in another state."}, "notes": ["The moments are spins alone, and a site's is that within a sphere whose radius is about 0.4 of its atom's shortest bond.", "A label such as Pd1 counts that element's sites, in the structure's order.", "The values leave out spin–orbit coupling."], "caution": "Some of these results are doubtful; see the notes after them.", "structure": {"cell": {"a": 8.668, "b": 3.9, "c": 8.693, "beta": 90.35}, "sites": [["Pd", "2e", 0.048, 0.25, 0.3945], ["Pd", "2e", 0.1479, 0.25, 0.7011], ["Pd", "2e", 0.2385, 0.25, 0.9986], ["Pd", "2e", 0.4473, 0.25, 0.6004], ["Pd", "2e", 0.6575, 0.25, 0.1974], ["Pd", "2e", 0.858, 0.25, 0.8101], ["Pt", "2e", 0.3491, 0.25, 0.2972], ["Pt", "2e", 0.5498, 0.25, 0.9002], ["Pt", "2e", 0.7514, 0.25, 0.5043], ["Cu", "2e", 0.9513, 0.25, 0.0983]], "relaxed_in": "r²SCAN", "starting_structure": "a calculated one from the Alexandria database"}, "values": {"magnetic_order": "ferromagnetic", "kind_of_order_is_decided_in_this_method": false, "net_moment_μB_per_formula_unit": 2.04, "magnetisation_T": 0.16, "site_moments_μB": {"Pd1": 0.21, "Pd2": 0.2, "Pd3": 0.23, "Pd4": 0.24, "Pd5": 0.26, "Pd6": 0.21, "Pt1": 0.25, "Pt2": 0.22, "Pt3": 0.27, "Cu": 0.03}, "spin_polarisation_at_fermi_level_percent": -19, "list_of_orders": [{"order": "parallel spins", "energy_meV_per_magnetic_atom": 0}, {"order": "no moments", "energy_meV_per_magnetic_atom": 1.0}]}, "ground_state": {"method": "r²SCAN", "program": "dft", "energy_above_hull_meV_per_atom": 21}, "notes_on_the_results": {"notes": ["By their coarse meshes of k-points, the list's energies can be several meV off.", "The polarisation is averaged over about 0.1 eV, and is negative since it favours the minority spin.", "The magnetic order is undecided, since the lowest states are too close to rank with confidence. One of them has no moments, and the values are for another. DFT often gives a metal weak moments that the real one lacks, so this one's may not be real.", "This is the lowest state found from 49 collinear starts. The list's distances and energies, per Pd or Pt atom, are from rougher runs with fewer k-points, on the structure relaxed from parallel spins. With the full k-points, and relaxed only where that promised a gain, the best other state lies 1.3 meV per Pd or Pt atom higher.", "Its states at the Fermi level have no value with spin–orbit coupling, since the ground state and the further runs with it and without it don't all have the same net moment, which may or may not be the coupling's doing."]}}